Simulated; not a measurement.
{"property": "capture of carriers at a defect's level", "host": "α-quartz SiO₂", "formula": "SiO2", "space_group": "P3_221", "defect": "N on a site of O next to an interstitial Cu", "symbol": "N_O–Cu_i", "level": "(+2/+1)", "series": ["Capture at the levels of N_O–Cu_i in α-quartz SiO₂", "Capture at the (+2/+1) level of N_O in α-quartz SiO₂, alone and with a neighbouring defect", "Capture at the (+2/+1) level of Cu_i in α-quartz SiO₂, alone and with a neighbouring defect"], "method": "Every value is calculated by DFT, and not measured, in our plane-wave PAW DFT code. Each is under its method's name: the screened hybrid HSE06; DD-r²SCAN, which is r²SCAN with a share of 1/ε∞ = 0.417 of unscreened exact exchange; the middle-range hybrid HISS; or plain r²SCAN, whose gap is too narrow. The cell has 144 sites, on r²SCAN's lattice, with one mean-value k-point and smooth cutoffs centred on 510 eV (HSE06 and HISS) and 540 eV (DD-r²SCAN and r²SCAN). Each charge's start came from a search of many sites, shapes and spins in r²SCAN and HSE06, on an earlier build. HSE06 relaxed those starts. To find two states that a downhill path joins, one charge's structure is then given the other charge and relaxed. Each method relaxed both states at those spins, and followed each along the line through the minima, with closed shells kept unpolarised. Lower electronic states were searched for at both minima's structures, and not at the other points. The points take a looser SCF tolerance than the default, which moved a test's energy by under 0.2 meV. Where the carrier leaves its orbital on the defect, the difference of the two curves is extended as a straight line. Levels have Kumagai and Oba's correction (Phys. Rev. B 89, 195205), and count from that method's own band edges. The ions beyond the cell are added, as a second vibration that a point charge displaces, to the relaxation energies, Huang–Rhys factors, light, barriers and cross-sections. Cross-sections follow Alkauskas, Yan and Van de Walle (Phys. Rev. B 90, 075202), on each method's anharmonic curves. All take HSE06's electron–phonon coupling with the bands within 26 meV of the edge, uncorrected for the cell's charge, and a point charge's Sommerfeld factor at HSE06's harmonic mean mass. That analysis is by our own code. There is no spin–orbit coupling, dispersion term, vibrational entropy or narrowing of the gap by vibrations.", "lab_check": {"result": "This kind missed most of the marks that were set before it was compared with measurements. Only its levels passed. The figures are HSE06's, mostly for Si, Ge and GaN, and no gate oxide or silicon nitride was checked.", "levels": "Passed in HSE06 and DD-r²SCAN, and missed in the other two. 55 of 57 were found, and missed by 0.13 eV on average (10% of the gap), and by up to 0.67. DD-r²SCAN's missed by 0.13, HISS's by 0.18 and r²SCAN's by 0.28. Differences within a host missed by 0.14 eV, which is 90% of their mean size, though those over 0.2 eV had the right sign in 93% of pairs. The only three in oxides (Ga₂O₃ and ZnO) were all about 0.4 eV too shallow (34 to 71% of their depth). HSE06's gaps of GaN and AlN are 8% too narrow, and the other hybrids' 5 to 16% too wide. Oxides' gaps may be further off.", "relaxation_energies": "Missed. 20 were too large by 0.17 eV on average (53% of the measured mean), as an offset and not a factor, and the other hybrids' were larger still. In GaN about 0.07 eV of that comes from how the measured ones are defined. Changes within a host were good to 28%, and those over 0.1 eV had the right sign in 96% of pairs. Ten phonon energies were 37% too low, largely as they leave out the ions beyond the cell.", "light": "Missed. All 16 energies were too low, by 0.45 eV on average (17%; DD-r²SCAN's missed by 12% and HISS's by 11%) and by up to 1.3 in ZnO, though changes over 0.2 eV within a host all had the right sign. Ten widths in GaN were within 11% on average, but their order was unreliable.", "cross_sections": "Missed badly. 30 of 44 got a value. The 16 that release under three times their relaxation energy were off by a median factor of 10, and by up to 10⁵. The other 14 were off by a median factor of about 6,000, and by up to 10¹⁰ or more, nearly all too low, as were all 7 at attractive centres.", "barriers": "Missed. The cross-sections' own had a value for only 11, which missed by 0.02 eV on average, or as much as their size. Of the 16 classical barriers on the curves, 8 were under 0.1 eV, and the rest were 0.12 to 2.3 eV. So a high barrier or a small cross-section here doesn't show that the real capture is slow."}, "known_error": "A random sample, of 69 levels of 25 defects, was repeated in HSE06 in a cell about twice as large, at one k-point. In gaps over 2 eV the levels moved by 0.3% of the gap on average, the relaxation energies by 1.5% of their mean and the barriers by 5% of theirs. In narrower gaps those were 1.3%, 7% and 27%, the last mostly in a few cases. Cross-sections typically moved under twofold, but at worst by over 10⁵ (in Ge). By the later, fuller set of those repeats, about one in nine distances between the minima, and one in seven Huang–Rhys factors, moved by 10% or more. Searching 26 crossings in all coordinates changed their barriers by about 20% of their mean, and lowered 5 by over 0.1 eV. In a small cell, VASP's HSE06 repeated 172 sums of the two relaxation energies to 0.3% of their mean in the wider gaps, and to 0.5% in the narrower. In one more it ended in another electronic state, and was 55% higher. A barrier that rests on an extended curve is rough. Searching 61 defects again, with three times the random moves, found a lower state at 7 of their 183 stable charges (4%).", "definitions": "Q is the mass-weighted distance along the straight line from the higher charge's minimum (x = 0) to the lower's (x = 1). A charge's relaxation energy is its energy at the other's structure above its own minimum. Its phonon energy is from the cell's curvature along Q about that minimum, and its Huang–Rhys factor counts the phonons in its relaxation. A barrier on the curves is the least classical energy at which the two states meet, with the carrier at its band's edge. Tunnelling or a crossing off the line can make a real activation energy far lower, and a repulsive centre's field adds to it. Marcus's is (released − λ)²/4λ, for the mean relaxation energy λ, where the two are within twofold. A capture is inverted if it releases more than the final charge's relaxation energy. Light's energies are vertical ones, between the level and that band's edge. They're given where they lie in the gap and both charges keep the carrier on the defect, and don't show that it glows. A width is at half height, for a Gaussian. It takes one vibration along the line for all those in the cell, and so is narrower than they would give wherever soft and stiff ones both take part. A cross-section is for direct capture by many phonons alone, into one final structure, and is the coefficient over √(3kT/m), with the density-of-states mass. It leaves out capture through excited or hydrogen-like states, other vibrations, Auger capture and light, so a real one can be far larger. The carrier is taken to be in its band, though many oxides trap holes by themselves. A host's atom between the sites, with an empty site beside it, has sometimes just swung aside by about 1 Å, with its bonds whole. A small v is a vacancy.", "notes_with_values_in_HSE06_unless_they_name_another_method": ["Some of these results are doubtful; see the notes after them."], "band_gap_eV": {"HSE06": 7.82, "DD-r²SCAN": 10.58, "HISS": 8.97, "r²SCAN": 6.61}, "level_above_valence_band_eV": {"HSE06": 0.71, "DD-r²SCAN": 2.47, "HISS": 1.38, "r²SCAN": -0.05}, "distance_between_the_minima_u½Å": {"HSE06": 3.36, "DD-r²SCAN": 3.1, "HISS": 3.43, "r²SCAN": 5.05}, "longest_move_of_an_atom_Å": {"HSE06": 0.28, "DD-r²SCAN": 0.23, "HISS": 0.27, "r²SCAN": 0.48}, "part_of_each_relaxation_energy_from_ions_beyond_the_cell_eV": 0.33, "states": [{"charge": 2, "net_spin_μB": 2, "structure_in_HSE06": "One N lies on a 2-fold site of O, with 2 Si at 1.76 to 1.77 Å and 1 Cu at 1.85 Å. One Cu lies between the sites, with 1 N at 1.85 Å and 4 O at 1.91 to 2.41 Å. Those two atoms are 1.85 Å apart.", "relaxation_is_a_rough_one_from_an_extended_curve_in": "r²SCAN", "relaxation_energy_eV": {"HSE06": 1.16, "DD-r²SCAN": 1.37, "HISS": 1.3, "r²SCAN": 0.94}, "phonon_energy_meV": {"HSE06": 28, "DD-r²SCAN": 31, "HISS": 28, "r²SCAN": 19}, "Huang_Rhys_factor": {"HSE06": 33.0, "DD-r²SCAN": 36.0, "HISS": 37.0, "r²SCAN": 34.0}}, {"charge": 1, "net_spin_μB": 1, "structure_in_HSE06": "One N lies on a 2-fold site of O, with 2 Si at 1.67 to 1.68 Å and 1 Cu at 1.82 Å. One Cu lies between the sites, with 1 N at 1.82 Å and 3 O at 1.93 to 2.30 Å. Those two atoms are 1.82 Å apart.", "relaxation_energy_eV": {"HSE06": 1.28, "DD-r²SCAN": 1.42, "HISS": 1.38, "r²SCAN": 1.2}, "phonon_energy_meV": {"HSE06": 27, "DD-r²SCAN": 32, "HISS": 28, "r²SCAN": 18}, "Huang_Rhys_factor": {"HSE06": 38.0, "DD-r²SCAN": 37.0, "HISS": 40.0, "r²SCAN": 51.0}}], "electron_capture": {"reaction": "N_O–Cu_i(+2) + e⁻ → N_O–Cu_i(+1)", "centre": "attractive", "energy_released_eV": {"HSE06": 7.11, "DD-r²SCAN": 8.11, "HISS": 7.6, "r²SCAN": 6.66}, "barrier_rests_on_an_extended_curve_in": "HSE06, DD-r²SCAN, HISS and r²SCAN", "barrier_on_the_curves_eV": {"HSE06": "over 2.5", "DD-r²SCAN": "over 2.5", "HISS": "over 2.5", "r²SCAN": "over 2.5"}, "Marcus's_barrier_eV": {"HSE06": "over 2.5", "DD-r²SCAN": "over 2.5", "HISS": "over 2.5", "r²SCAN": "over 2.5"}, "emitted_light_eV": {"HSE06": 5.82, "DD-r²SCAN": 6.69, "HISS": 6.22, "r²SCAN": 5.46}, "its_width_at_0_K_eV": {"HSE06": 0.6, "DD-r²SCAN": 0.63, "HISS": 0.61, "r²SCAN": 0.55}, "absorbed_light_that_frees_the_carrier_eV": {"DD-r²SCAN": 9.48, "HISS": 8.9}, "doubts_on_the_cross_section": "In HSE06 the capture releases over three times its relaxation energy, where one vibration gives far too little, and other routes usually take over. An attractive centre often captures much faster through its hydrogen-like states.", "direct_multiphonon_cross_section_at_300_K_cm²": {"HSE06": "under 1e-24", "DD-r²SCAN": "under 1e-24", "HISS": "under 1e-24"}, "in_HSE06": {"coupling_eV_per_u½Å": 0.013, "coupling_taken_at": "N_O–Cu_i(+1)", "Sommerfeld_factor_at_300_K": 51.0}}, "hole_capture": {"reaction": "N_O–Cu_i(+1) + h⁺ → N_O–Cu_i(+2)", "centre": "repulsive", "energy_released_eV": {"HSE06": 0.71, "DD-r²SCAN": 2.47, "HISS": 1.38, "r²SCAN": -0.05}, "barrier_on_the_curves_eV": {"HSE06": 0.05, "HISS": 0.0}, "Marcus's_barrier_eV": {"HSE06": 0.05, "DD-r²SCAN": 0.21, "HISS": 0.0, "r²SCAN": 0.29}, "emitted_light_eV": {"DD-r²SCAN": 1.11, "HISS": 0.07}, "its_width_at_0_K_eV": {"DD-r²SCAN": 0.62}, "absorbed_light_that_frees_the_carrier_eV": {"HSE06": 2.0, "DD-r²SCAN": 3.89, "HISS": 2.75, "r²SCAN": 1.14}, "doubts_on_the_cross_section": "A point charge overstates the repulsion of so heavy or weakly screened a carrier.", "direct_multiphonon_cross_section_at_300_K_cm²": {"HSE06": "under 1e-24", "DD-r²SCAN": "under 1e-24", "HISS": 1.5e-24}, "in_HSE06": {"coupling_eV_per_u½Å": 0.0085, "coupling_taken_at": "N_O–Cu_i(+2)", "Sommerfeld_factor_at_300_K": 4.2e-10}}, "agreement_between_methods": {"the_level_lies": {"in the gap's lower half": "HSE06, DD-r²SCAN and HISS", "outside the gap": "r²SCAN"}, "the_lower_barrier_on_the_curves_is": {"the hole's": "HSE06, DD-r²SCAN, HISS and r²SCAN"}, "the_electron's_capture_is": {"inverted": "HSE06, DD-r²SCAN, HISS and r²SCAN"}, "the_hole's_capture_is": {"not inverted": "HSE06 and r²SCAN", "inverted": "DD-r²SCAN and HISS"}, "range_of_λ_among_the_hybrids_as_percent_of_its_mean": 13}, "atoms_in_HSE06": {"orbital_that_takes_the_carrier": "By Löwdin's projections at x = 0.5 and one k-point, which can make like atoms differ, it has 68% on N1 (mostly p) and 11% on Cu1 (mostly d), and 0% on the half of the atoms that is furthest from the defect.", "bonds_and_near_distances_that_change_most_Å_from_+2_to_+1": ["O2–Cu1 2.207 → 2.734", "O3–Cu1 2.398 → 2.217", "O4–Cu1 2.407 → 2.296", "Si2–N1 1.768 → 1.674", "Si1–N1 1.763 → 1.677", "O3–Si2 1.636 → 1.678"], "columns": "atom | place at x = 0, in Å from the defect's middle | move to x = 1, in Å | moments at x = 0 and 1, in μB | Bader charges likewise", "nearest_atoms": ["N1 | 0.81 -0.44 0.10 | 0.01 -0.07 0.03 | 0.81 0.14 | -1.48 -2.06", "Cu1 | -0.81 0.44 -0.10 | 0.13 0.00 -0.23 | 0.78 0.68 | 1.26 1.17", "Si1 | 1.88 0.70 0.92 | -0.05 -0.08 -0.08 | 0.05 0.02 | 3.31 3.31", "Si2 | 0.69 -1.73 -1.10 | 0.02 0.02 0.07 | 0.05 0.01 | 3.32 3.31", "O1 | -2.45 1.36 -0.41 | 0.06 -0.02 0.05 | 0.04 0.02 | -1.59 -1.62", "O2 | -2.14 -0.01 1.60 | -0.17 0.02 0.22 | 0.05 0.01 | -1.62 -1.67", "O3 | -0.47 -1.00 -1.99 | 0.01 0.00 -0.01 | 0.05 0.05 | -1.64 -1.63", "O4 | -0.47 2.27 -1.63 | 0.00 0.06 0.00 | 0.02 0.01 | -1.65 -1.65", "O5 | 2.74 1.26 -0.30 | 0.07 0.02 0.04 | 0.04 0.00 | -1.65 -1.68", "O6 | -2.85 -1.68 3.63 | -0.01 -0.15 0.04 | 0.00 0.00 | -1.67 -1.67"]}, "curves_in_HSE06": {"columns": "x | Q in u½Å | the cell's energy in eV above its own minimum, of N_O–Cu_i(+2) | of N_O–Cu_i(+1). Brackets mark a point that the curve leaves out, as one charge's electrons are changing their state there or before it, and a dash one that wasn't obtained.", "points": ["-1.18 | -3.95 | 2.693 | –", "-0.95 | -3.20 | 1.477 | –", "-0.69 | -2.32 | 0.661 | –", "-0.39 | -1.31 | 0.179 | (1.740)", "0.00 | 0.00 | 0.000 | 0.953", "0.25 | 0.84 | 0.060 | 0.538", "0.50 | 1.68 | 0.226 | 0.240", "0.75 | 2.52 | 0.485 | 0.060", "1.00 | 3.36 | 0.827 | 0.000", "1.38 | 4.65 | 1.475 | 0.143", "1.78 | 5.98 | (2.192) | 0.606", "2.18 | 7.32 | – | 1.408", "2.59 | 8.70 | – | 2.617"]}, "host_crystal": {"primitive_cell_Å": ["4.9192 0.0000 0.0000", "-2.4596 4.2602 0.0000", "0.0000 0.0000 5.4160"], "supercell_matrix": [[-2, 1, 0], [-2, -3, 0], [2, 1, 2]], "nearest_image_Å": 13, "means_over_directions_in_r²SCAN": {"optical_permittivity": 2.4, "static_permittivity": 4.5, "mean_longitudinal_optical_phonon_meV": 124}, "masses_of_one_band_and_valley_in_HSE06": {"electron": {"density_of_states": 0.49, "harmonic_mean": 0.49}, "hole": {"density_of_states": 4.2, "harmonic_mean": 3.0}}}, "notes_on_the_results": {"notes_with_values_in_HSE06_unless_they_name_another_method": ["In r²SCAN an atom ended over 0.25 Å from its start, so the values are for another structure than HSE06's.", "In r²SCAN the level lies outside the gap, so one of the two charges would give up its carrier to a band.", "A level that involves a strongly relaxed state can depend on the cell. "]}, "run_times": ["HSE06 relaxation and search for lower electronic states in our DFT code, 3 runs (145 atoms): 25 to 41 s each on one H100.", "HSE06 in our DFT code: both charges' relaxations, the points of both curves, and the searches for lower electronic states (145 atoms): 160 s on one H100.", "HSE06 relaxation of the perfect supercell, and band edges in the primitive cell, in our DFT code (144 atoms): 15 s on one H200.", "HSE06 electron–phonon couplings with the band edges in our DFT code (145 atoms): 148 s on one H100.", "DD-r²SCAN in our DFT code: both charges' relaxations, the points of both curves, and the searches for lower electronic states (145 atoms): 359 s on one H100.", "DD-r²SCAN relaxation of the perfect supercell, and band edges in the primitive cell, in our DFT code (144 atoms): 14 s on one H200.", "HISS in our DFT code: both charges' relaxations, the points of both curves, and the searches for lower electronic states (145 atoms): 234 s on one H100.", "HISS relaxation of the perfect supercell, and band edges in the primitive cell, in our DFT code (144 atoms): 24 s on one H200.", "r²SCAN in our DFT code: both charges' relaxations, the points of both curves, and the searches for lower electronic states (145 atoms): 823 s on 32 vCPUs (Intel Xeon 6975P-C).", "r²SCAN relaxation of the perfect supercell, and band edges in the primitive cell, in our DFT code (144 atoms): 10 s on 32 vCPUs (AMD EPYC)."]}